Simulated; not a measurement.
{"formula": "BiSbTe3", "space_group": "R3m", "property": "refractive index and optical absorption", "method": {"name": "r²SCAN+rVV10 by independent particles, moved to HSE06's gap, without excitons, local fields, phonons or spin–orbit coupling", "program": "dft", "known_error": "In our test on PbTe, whose gap spin–orbit coupling nearly closes, this method falsely made it a solar cell of 28% efficiency."}, "notes": ["Local fields would lower the index and the absorption most for light polarised perpendicular to its layers. In our tests on four layered semiconductors, that index less the one within the layers was 0.2 to 0.6 too high, so a large birefringence may be half the real one, and a small one many times too small or of the wrong sign. If p, d or f levels of Bi, Sb and Te form a band edge, spin–orbit coupling mixes them, which can brighten a weak or forbidden transition, though not one that parity forbids.", "The onsets share the error of HSE06's gap. In our tests on 56 compounds of Tl, Pb or Bi, HSE06 without spin–orbit coupling missed the measured gap by 0.5 eV on average, and was usually too wide.", "The remaining notes are on the crystal's structure and ground state.", "Without spin–orbit coupling, the gap in r²SCAN+rVV10 of a compound of Pb, Bi or Po can be far wider than the real one, as it is in PbTe and Bi₂Te₃.", "With spin–orbit coupling a gap in r²SCAN+rVV10 is usually too narrow, so it needn't be nearer the real one than the gap without."], "caution": "Some of these results are doubtful; see the notes after them.", "values": {"refractive_index_at_long_wavelengths": 5.49, "electronic_permittivity": 30.1, "refractive_index_at_589_nm": 6.97, "refractive_index_at_589_nm_by_polarisation": {"across c": 6.34, "along c": 8.18}, "birefringence_at_long_wavelengths": 0.353, "birefringence_at_589_nm": 1.835, "abbe_number": null, "onset_of_direct_absorption_at_1_per_μm_eV": 0.85, "onset_above_band_gap_eV": 0.21, "onset_of_direct_absorption_at_10_per_μm_eV": 1.13, "direct_absorption_at_589_nm_per_μm": 110, "efficiency_of_an_ideal_solar_cell_0.5_μm_thick_by_direct_absorption_percent": 18.3}, "structure": {"cell": {"a": 4.338, "c": 31.257}, "sites": [["Bi", "3a", 0, 0, 0], ["Sb", "3a", 0, 0, 0.2046], ["Te", "3a", 0, 0, 0.3893], ["Te", "3a", 0, 0, 0.6006], ["Te", "3a", 0, 0, 0.8181]], "relaxed_in": "r²SCAN+rVV10", "starting_structure": "a calculated one from the Materials Project"}, "ground_state": {"method": "r²SCAN+rVV10", "program": "dft", "energy_above_hull_meV_per_atom": 2, "magnetic_order": "none"}, "notes_on_the_results": {"notes": ["Spin–orbit coupling takes much of HSE06's gap, so this spectrum, which lacks it, may be far from the real one.", "Every transition is moved up by 0.16 eV, which makes the least direct gap 0.64 eV, as in HSE06. That is also its band gap.", "The transition across r²SCAN+rVV10's least direct gap, at Γ, is weak: its Kane energy 2|p|²/m is 0.57 eV, as a mean over polarisations (0.00 across c and 1.7 along c). The first transition at that point whose mean Kane energy is 1 eV or more lies 0.25 eV higher.", "The polarisations' onsets lie close together: their spread, from where one reaches 1 per μm to where all do, is 0.02 eV.", "Up to 8 eV, the mean ε₂, smoothed, has peaks of 67 at 2.1 eV and 5.9 at 7.4 eV.", "Light of 589 nm lies above the direct gap, so the index there is the real part of a complex one, which we haven't tested and which can change fast with the wavelength. The mean index doesn't rise from 656 nm to 486, where it is 6.57 and 3.92, so it has no Abbe number.", "Sunlight (AM1.5G) offers 61.1 mA/cm² above the band gap of 0.64 eV, of which a film 500 nm thick on a mirror, with no reflection at its front, absorbs 54.2. With only the radiative loss of a perfect absorber with that gap, a film's efficiency would be 18.3%.", "Spin–orbit coupling, which is left out, narrows the least direct gap by 0.50 eV, and may move the onsets by as much. A solar cell's efficiency could be far from this one.", "Spin–orbit coupling may invert these bands, which would make this spectrum's edge false."]}, "run_times": {"this_property": ["HSE06 single point with band energies (5 atoms, 100 k-points, bands at 9 k-points): 97 s on 16 vCPUs (AMD EPYC).", "r²SCAN+rVV10 single point with independent-particle optics, 2 runs (5 atoms, 242 k-points): 34 s (1 k-point for the optics, 8 empty bands) and 4.8 min (30 empty bands) on 4 vCPUs (AMD EPYC).", "Together these used 47 vCPU-minutes."]}}